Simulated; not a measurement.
{"formula": "HfNH", "space_group": "F-43m", "property": "lattice thermal conductivity", "of": {"temperature_K": 300}, "method": {"name": "the phonons' Boltzmann equation with three-phonon, four-phonon and isotope scattering, and wave-like tunnelling between branches, on forces from r²SCAN", "program": "The DFT code, phono3py 4.13 and FourPhonon 1.3, with our own scripts for the force constants", "known_error": "In our test of r²SCAN near 300 K on 44 crystals that are bonded in three dimensions, it lay typically 13% above single crystals' measured values and 50% above polycrystals', and one in ten was off by a factor of 2. None of those was a metal or a magnet, or held hydrogen."}, "notes": ["The conductivity is a mean over directions, for the perfect lattice as it is at 0 K, whether or not that survives to this temperature.", "The force constants were fitted to the forces in 78 randomly displaced supercells, with Born charges found by perturbation theory with r²SCAN.", "The strongest bonds set the cubic forces' share, which says little of a loosely held atom.", "The carriers' medians are weighted by the heat that each mode carries, and that of the free path needn't be the product of the other two. These medians follow whichever modes still carry the heat, so more scattering can raise them.", "Branches are counted from the lowest at each wavevector.", "The phonons' mesh has 4,913 wavevectors, and a listed mode's share of the heat is that of all its equivalent wavevectors together. The modes nearest Γ also stand for the longer waves that the mesh misses, so their shares, and those of the lowest frequencies, depend on the mesh.", "The grains' walls are taken to scatter every phonon.", "The crystal is taken as perfectly ordered, and any mixing of its elements on one kind of site, as in a solid solution, would usually lower the conductivity, and greatly if their masses differ widely.", "Hydrogen's zero-point motion is large, and its effect on the force constants is left out. In our test, r²SCAN gave LiH 1.5 times its measured conductivity, and NaH 3 times a pressed pellet's.", "Wavevectors q are in the reciprocal axes of the conventional cell.", "The values leave out spin–orbit coupling.", "The remaining notes are on the crystal's structure and ground state.", "The gap in r²SCAN is typically 20 to 30% too narrow, by our tests."], "values": {"conductivity_W_per_m_K": 37, "isotopically_pure_conductivity_W_per_m_K": 37, "conductivity_in_100_nm_grains_W_per_m_K": 18, "frequency_below_which_heat_is_carried_in_100_nm_grains_cm-1": {"50%": 131, "90%": 210}, "percent_of_heat_by_the_lowest_three_branches_in_100_nm_grains": 91, "lattice_thermal_diffusivity_mm2_per_s": 16, "isochoric_heat_capacity_MJ_per_m3_K": 2.3, "heat_carriers": {"median_free_path_nm": 110, "median_speed_km_per_s": 3.2, "median_lifetime_ps": 28, "percent_of_heat_capacity_that_carries_half_the_heat": 2.1}, "frequency_below_which_heat_is_carried_cm-1": {"50%": 109, "90%": 168}, "percent_of_heat_by_frequency_cm-1": {"0 to 25": 10, "25 to 50": 17, "50 to 75": 9, "75 to 100": 11, "100 to 125": 12, "125 to 150": 20, "150 to 175": 13, "175 to 200": 3, "200 to 225": 1, "over 225": 5}, "percent_of_heat_by_branch": {"1": 13, "2": 38, "3": 45, "4": 1, "5": 2, "6": 1, "7 to 9": 0}, "modes_that_carry_the_most_heat": [{"branch": 3, "at": "q = (2/17, 0, 0)", "equivalent_wavevectors": 6, "frequency_cm-1": 48, "speed_km_per_s": 5.9, "lifetime_ps": 210, "percent_of_heat": 5.8}, {"branch": 2, "at": "q = (2/17, 2/17, 0)", "equivalent_wavevectors": 12, "frequency_cm-1": 40, "speed_km_per_s": 3.2, "lifetime_ps": 310, "percent_of_heat": 4.2}, {"branch": 1, "at": "q = (1/17, 1/17, 1/17)", "equivalent_wavevectors": 8, "frequency_cm-1": 24, "speed_km_per_s": 3.4, "lifetime_ps": 340, "percent_of_heat": 4.2}, {"branch": 2, "at": "q = (1/17, 1/17, 1/17)", "equivalent_wavevectors": 8, "frequency_cm-1": 24, "speed_km_per_s": 3.4, "lifetime_ps": 340, "percent_of_heat": 4.2}, {"branch": 3, "at": "q = (3/17, 1/17, 1/17)", "equivalent_wavevectors": 24, "frequency_cm-1": 76, "speed_km_per_s": 5.5, "lifetime_ps": 49, "percent_of_heat": 3.6}, {"branch": 3, "at": "q = (1/17, 1/17, 1/17)", "equivalent_wavevectors": 8, "frequency_cm-1": 40, "speed_km_per_s": 5.7, "lifetime_ps": 89, "percent_of_heat": 3.1}, {"branch": 3, "at": "q = (5/17, 1/17, 1/17)", "equivalent_wavevectors": 24, "frequency_cm-1": 116, "speed_km_per_s": 4.9, "lifetime_ps": 51, "percent_of_heat": 2.5}, {"branch": 3, "at": "q = (5/17, 3/17, 1/17)", "equivalent_wavevectors": 48, "frequency_cm-1": 126, "speed_km_per_s": 4.4, "lifetime_ps": 28, "percent_of_heat": 2.3}], "heat_capacity_weighted_anharmonic_linewidth_percent_of_frequency": 0.89, "cubic_forces_at_classical_thermal_displacements_percent_of_harmonic": 17, "four_phonon_percent_of_heat_carrying_phonons_scattering": 6, "tunnelling_percent_of_conductivity": 0}, "structure": {"cell": {"a": 4.956}, "sites": [["Hf", "4a", 0, 0, 0], ["N", "4c", 0.25, 0.25, 0.25], ["H", "4d", 0.75, 0.75, 0.75]], "relaxed_in": "r²SCAN", "starting_structure": "a calculated one from the Open Quantum Materials Database"}, "ground_state": {"method": "r²SCAN", "program": "dft", "energy_above_hull_meV_per_atom": 0, "magnetic_order": "none"}, "notes_on_the_results": {"notes": ["The conductivity would be 7% higher without four-phonon scattering, and 2% lower in the relaxation-time approximation.", "Our own correction for the longest sound waves, which phono3py's mesh samples poorly, gives 10% of the conductivity.", "By the fitted force constants, the lowest optical mode at Γ is 385 cm⁻¹, with 86% of its kinetic energy on N; and the lowest mode of the waves that double the cell, at L, is 103 cm⁻¹, moving the atoms mostly across the wavevector, with 99% of its kinetic energy on Hf. A mode can be low because its atoms are heavy, so these shares needn't show which atom is held most loosely.", "A separate calculation of its harmonic spectrum, by frozen waves, found no imaginary mode at its own wavevectors."]}, "run_times": {"this_property": ["Drawing of randomly displaced supercells: 1 s on 4 vCPUs (AMD EPYC).", "r²SCAN single point, 82 runs: from 6 s (18 atoms, 2×2×2 k-mesh) to 34 s (30 atoms, 16 k-points) on 4 vCPUs (Intel Xeon), summing to 22 min.", "r²SCAN DFPT permittivity and Born charges with their ground state (3 atoms, 8×8×8 k-mesh, further k-points of its own for the field's response): 14 s on 4 vCPUs (Intel Xeon).", "phono3py and FourPhonon, phonon Boltzmann transport with three-phonon scattering and randomly sampled four-phonon processes, after a fit of force constants to given forces (3 atoms, 4,913 three-phonon q-points): 64 s on 16 vCPUs (AMD EPYC).", "Together these used 1.7 vCPU-hours."]}}